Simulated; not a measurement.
{"formula": "Cs2UCd2As4", "space_group": "C2/m", "property": "magnetic ground state among collinear orders", "method": {"name": "r²SCAN+rVV10", "program": "dft", "known_error": "On compounds of Ce, Yb and the actinides in our tests, it told rightly whether a magnet has a net moment or is an antiferromagnet in 29 of 41, and gave moments to 30 of 43 that have no magnetic order. Its competing phases and elements may have used any of our builds. Put on one zero, their energies agreed within 0.13 meV per atom in nine of ten, but about one magnetic run in fifty ended in another state."}, "notes": ["The moments are spins alone, and a site's is that within a sphere whose radius is about 0.4 of its atom's shortest bond.", "The values with spin–orbit coupling rest on a further run, with no atom moved and the spins started along c. All the others leave it out.", "A partly filled 5f shell has several states in r²SCAN, and a calculation can end in one that is up to 0.1 eV per atom above the lowest, with another gap and another ranking of the magnetic orders.", "The moments on uranium are the spins alone, without the orbital moment, which opposes the spin and is usually as large or larger. The real moments on uranium, and their order, may be quite different, or they may vanish.", "The ground state's band edges weren't searched for again with spin–orbit coupling, so its gap with that may be too wide. The ground state's two gaps alone don't show whether spin–orbit coupling has inverted the bands.", "With spin–orbit coupling a gap in r²SCAN+rVV10 is usually too narrow, unless the bands are inverted, so it needn't be nearer the real one than the gap without."], "caution": "Some of these results are doubtful; see the notes after them.", "structure": {"cell": {"a": 15.449, "b": 4.326, "c": 8.472, "beta": 107.1}, "sites": [["Cs", "4i", 0.1343, 0, 0.5656], ["U", "2a", 0, 0, 0], ["Cd", "4i", 0.3251, 0, 0.0194], ["As", "4i", 0.1866, 0, 0.1715], ["As", "4i", 0.4953, 0, 0.209]], "relaxed_in": "r²SCAN+rVV10", "starting_structure": "a calculated one from the Alexandria database"}, "values": {"magnetic_order": "antiferromagnetic", "kind_of_order_is_decided_in_this_method": true, "net_moment_μB_per_formula_unit": 0.0, "site_moments_μB": {"U": [0.41, -0.41]}, "with_spin_orbit": {"sizes_of_spin_moments_μB": {"U": 0.16}}, "without_it_on_the_same_k_points": {"sizes_of_spin_moments_μB": {"U": 0.41}}, "list_of_orders": [{"order": "the ground state's order (spins opposed in all of the U–U pairs at 4.33 Å, half at 8.02 Å and all at 8.47 Å)", "energy_meV_per_magnetic_atom": -5.1}, {"order": "spins opposed in all of the U–U pairs at 4.33 Å, half at 8.02 Å and none at 8.47 Å", "energy_meV_per_magnetic_atom": -4.1}, {"order": "spins opposed in none of the U–U pairs at 4.33 Å, all at 8.02 Å and none at 8.47 Å", "energy_meV_per_magnetic_atom": -1.2}, {"order": "spins opposed in none of the U–U pairs at 4.33 Å, all at 8.02 Å and all at 8.47 Å", "energy_meV_per_magnetic_atom": -1.1}, {"order": "parallel spins on U (0.2 μB on U)", "energy_meV_per_magnetic_atom": 0}]}, "ground_state": {"method": "r²SCAN+rVV10", "program": "dft", "energy_above_hull_meV_per_atom": 72}, "notes_on_the_results": {"notes": ["By their coarse meshes of k-points, the list's energies can be several meV off.", "Spins are opposed in all of the U–U pairs at 4.33 Å. The spins form alternating (1 1 −1) layers, 3.8 Å apart.", "This is the lowest state found from eight collinear starts. The list's distances and energies, per U, are from rougher runs with fewer k-points, on the structure relaxed from parallel spins. With the full k-points, and relaxed only where that promised a gain, this state lies 5.3 meV per U below the state whose large U spins are parallel. Relaxing this order promised next to no gain, so its structure is the one to which the parallel start relaxed. The list leaves out further states, from −0.2 up.", "In r²SCAN+rVV10, a gap as narrow as this crystal's is often half the real one, or less."]}}